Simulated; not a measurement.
{"formula": "Gd2Ru3Ge5", "space_group": "Ibam", "property": "magnetic moments under pressure", "method": {"name": "r²SCAN, from cells of slightly less and more volume with the shape and atoms relaxed, at 0 K", "program": "dft", "known_error": "In our tests of r²SCAN on three strongly magnetic metals, the net moment's fall with pressure was within 12% of the measured one in two of them, but three times too small in YFe₂, and in 29 crystals whose d ln m/d ln V was 1 or more, another meta-GGA found no magnetic order in half, and typically differed by a factor of two in the rest."}, "notes": ["The remaining notes are on the crystal's structure and ground state.", "r²SCAN can choose the wrong magnetic order in a metal."], "caution": "The crystal's structure or ground state is in some doubt; see the notes after the results.", "structure": {"cell": {"a": 9.851, "b": 12.428, "c": 5.782}, "sites": [["Gd", "8j", 0.2311, 0.3619, 0], ["Ru", "4a", 0, 0, 0.25], ["Ru", "8j", 0.0925, 0.6466, 0], ["Ge", "4b", 0.5, 0, 0.25], ["Ge", "8g", 0, 0.2085, 0.25], ["Ge", "8j", 0.1731, 0.0895, 0]], "relaxed_in": "r²SCAN", "starting_structure": "a calculated one from the Open Quantum Materials Database"}, "values": {"log_moment_slope_with_log_volume": 0.05, "hydrostatic_bulk_modulus_GPa": 145}, "ground_state": {"method": "r²SCAN", "program": "dft", "energy_above_hull_meV_per_atom": 0, "magnetic_order": "antiferromagnetic", "kind_of_order_is_decided_in_this_method": false}, "notes_on_the_results": {"notes": ["With 2% less and more volume (steps of 0.02 in ln V), and the shape and atoms relaxed, in the same magnetic order, the pressure changes by +3.04 and −2.78 GPa, which is a bulk modulus of 145 GPa. Each 1% of volume changes a by 0.32%, b by 0.28% and c by 0.40%.", "The integral of the spin density's size, which is 1.47 μB per atom, changes by −0.09% when squeezed and by +0.10% when stretched, so d ln m/d ln V is 0.05.", "The remaining notes are on the crystal's structure and ground state.", "The magnetic order is undecided, since the lowest states are too close to rank with confidence."]}, "run_times": {"this_property": ["r²SCAN relaxation in a fixed cell, 6 runs (20 atoms, 288 k-points, spin-polarised): from 2.0 min (2 steps) to 9.5 min (4 steps) on 16 vCPUs, summing to 26 min."]}}